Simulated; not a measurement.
{"formula": "Y7Rh2Te2", "space_group": "Imm2", "property": "orbital make-up of the electronic states", "method": {"name": "r²SCAN, with Löwdin's projections of the states", "program": "our DFT code", "known_error": "In our tests on 61 crystals, our DFT code and VASP agreed within 0.05 eV on a centre and 1 point on a share nine times in ten, but another choice of orbitals often changes a share by 10 to 60% of itself, and typically moves a centre by 0.1 eV, or by 0.3 for an early metal's d and 0.7 for a metal's p."}, "notes": ["Our DFT code projects the states on free atoms' orbitals, made orthogonal by Löwdin's method, and our own script averages over energy, so counts and shares are approximate.", "A shell's centre is the mean energy of the middle 80% of its filled states, over all its element's atoms, and its marks are the means around their 10% and 90% points. Its count includes its share of the bonds, so a formally empty shell has one too.", "Energies are from the Fermi level, and states are counted down to −12 eV, or −17 for Y 4d, Te 5s and Te 5p. A shell may have gaps between its marks, so its centre is a mean and needn't be a level. Weight in a distant band can pull a mark far out, and the centre too.", "Densities of states are of both spins, and are converged to about 5%, except beside narrow peaks and in dips. Those at the Fermi level are averaged over about 0.1 eV, so beside a steep edge they take in its tail.", "The rest of the states lies in shells that aren't named, such as most elements' outer s, or in no orbital, as between the atoms. Most metals' empty p shells aren't projected on, so their neighbours' counts and shares take in part of that weight.", "The d shell of Y is wide enough to take in part of the neighbours' states, so its weight in the filled states and at the Fermi level can be too high.", "These states are calculated without spin–orbit coupling, which would split Te 5p."], "values": {"filled_shells": {"Y 4d": {"electrons_per_atom": 2.0, "centre_eV": -1.81, "lower_mark_eV": -4.6, "upper_mark_eV": -0.2}, "Rh 4d": {"electrons_per_atom": 8.4, "centre_eV": -2.54, "lower_mark_eV": -3.0, "upper_mark_eV": -2.0}, "Te 5s": {"electrons_per_atom": 1.6, "centre_eV": -12.3, "lower_mark_eV": -12.7, "upper_mark_eV": -11.1}, "Te 5p": {"electrons_per_atom": 4.5, "centre_eV": -4.03, "lower_mark_eV": -5.1, "upper_mark_eV": -2.2}}, "states_at_the_fermi_level_per_eV_per_atom": 0.66, "mean_states_per_eV_per_atom_in_ranges_from_the_fermi_level": {"−1.5 to 0 eV": 0.63, "−0.3 to 0 eV": 0.82, "0 to 0.3 eV": 0.75, "0 to 1.5 eV": 0.87}, "shares_at_the_fermi_level_percent": {"Y 4d": 77, "Rh 4d": 7, "Te 5p": 1, "the rest": 15}, "states_at_the_fermi_level_per_eV_per_atom_of_its_element": {"Y 4d": 0.79, "Rh 4d": 0.24, "Te 5s": 0.01, "Te 5p": 0.047}}, "structure": {"cell": {"a": 3.945, "b": 15.775, "c": 9.565}, "sites": [["Y", "2a", 0, 0, 0], ["Y", "4d", 0, 0.1301, 0.4132], ["Y", "4d", 0, 0.3156, 0.6216], ["Y", "4d", 0, 0.3544, 0.2656], ["Rh", "4d", 0, 0.2395, 0.927], ["Te", "2a", 0, 0, 0.6612], ["Te", "2b", 0, 0.5, 0.7602]], "relaxed_in": "r²SCAN", "starting_structure": "a calculated one, made by putting other elements into a structure from the Materials Project or the Crystallography Open Database and relaxing it with the learned potential PET-OMat"}, "ground_state": {"method": "r²SCAN", "program": "our DFT code", "energy_above_hull_meV_per_atom": 0, "magnetic_order": "none"}, "notes_on_the_results": {"notes": ["Within 1.5 eV of the Fermi level the density of states, per eV and atom and averaged over about 0.1 eV, is highest (1.06) at +1.20 eV. Within 1.5 eV of the Fermi level it is lowest (0.19) at −1.40 eV."]}, "run_times": {"this_property": ["Our DFT code, r²SCAN single point with density of states (11 atoms, 10×10×10 k-mesh, 18×18×18 k-mesh for the density of states): 5.1 min on 16 vCPUs (AMD EPYC)."]}}